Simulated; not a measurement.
{"formula": "Ca2ZrVO6", "space_group": "P2_1/c", "property": "electric field gradients and quadrupole couplings", "method": {"name": "r²SCAN+U (U = 1 eV on V)", "program": "dft", "known_error": "In our tests on 74 crystals, none a known magnet or with a U, 83 quadrupole couplings lay typically 10% from the measured ones, but small ones can be far off, and in four salts with nearly degenerate d orbitals Fe's Mössbauer splittings were mostly 1.6 to 3 times too large."}, "notes": ["The gradients are for atoms at rest. Vzz is the tensor's principal value of largest size. A coupling is the size of eQVzz/h, for the isotope's tabulated quadrupole moment Q (Stone, IAEA, INDC(NDS)-0833, 2021). A site's number counts its element's sites in the structure's order.", "The gradients are those of the magnetic state, whose order, uneven filling of the orbitals or slight distortion can give a site a gradient or an asymmetry that the structure's symmetry forbids. Where it makes a site's atoms differ, the largest is given. An NQR line leaves out the hyperfine field of that order, which would split it.", "The remaining notes are on the crystal's structure and ground state.", "r²SCAN+U can choose the wrong magnetic order, or give one to a crystal that really has none.", "A U can give moments to a compound with one d electron that really has none, as it does the metal SrVO₃, and VO₂, whose ions really pair."], "caution": "Some of these results are doubtful; see the notes after them.", "values": {"sites": {"Ca": {"Vzz_1e21_V_per_m2": -2.4, "asymmetry": 0.21, "isotope": "43Ca", "quadrupole_coupling_size_MHz": 2.37, "highest_NQR_line_MHz": 0.506}, "Zr": {"Vzz_1e21_V_per_m2": 6.3, "asymmetry": 0.23, "isotope": "91Zr", "quadrupole_coupling_size_MHz": 26.8, "highest_NQR_line_MHz": 7.96}, "V": {"Vzz_1e21_V_per_m2": 7.55, "asymmetry": 0.1, "Vzz_axis": "towards a neighbouring O", "isotope": "51V", "quadrupole_coupling_size_MHz": 9.5, "highest_NQR_line_MHz": 2.03}, "O1": {"Vzz_1e21_V_per_m2": 2.45, "asymmetry": 0.44, "isotope": "17O", "quadrupole_coupling_size_MHz": 1.51, "highest_NQR_line_MHz": 0.439}, "O2": {"Vzz_1e21_V_per_m2": -2.16, "asymmetry": 0.85, "isotope": "17O", "quadrupole_coupling_size_MHz": 1.34, "highest_NQR_line_MHz": 0.362}, "O3": {"Vzz_1e21_V_per_m2": -1.81, "asymmetry": 0.91, "isotope": "17O", "quadrupole_coupling_size_MHz": 1.12, "highest_NQR_line_MHz": 0.3}}}, "structure": {"cell": {"a": 5.444, "b": 5.554, "c": 9.528, "beta": 124.72}, "sites": [["Ca", "4e", 0.2596, 0.0469, 0.7493], ["Zr", "2a", 0, 0, 0], ["V", "2d", 0.5, 0, 0.5], ["O", "4e", 0.1685, 0.0284, 0.2569], ["O", "4e", 0.2578, 0.6984, 0.0478], ["O", "4e", 0.3579, 0.2194, 0.0457]], "relaxed_in": "r²SCAN+U (U = 1 eV on V)", "starting_structure": "a calculated one from the Alexandria database"}, "ground_state": {"method": "r²SCAN+U", "program": "dft", "energy_above_hull_meV_per_atom": 26, "magnetic_order": "ferromagnetic"}, "notes_on_the_results": {"notes": ["Among the atoms of V, Vzz lies along 2 different directions.", "By Löwdin's projections, V's d orbitals hold 3.12 electrons, and dxy + dx²−y² − (dxz + dyz)/2 − dz² is +0.63, with z along the axis of Vzz. These counts move charge from anions to cations, so they compare only between sites with like neighbours, and to about 0.03 electron. A positive imbalance makes Vzz more positive, but uneven p orbitals, which aren't counted, often outweigh it.", "Where the asymmetry is near 1, Vzz's sign and axis say little.", "The remaining notes are on the crystal's structure and ground state.", "The electrons with a U may settle in several states, and this is the lowest that a search found in this cell."]}, "run_times": {"this_property": ["r²SCAN+U single point with electric field gradients (20 atoms, 192 k-points, spin-polarised): 38 s on 16 vCPUs (AMD EPYC).", "r²SCAN+U single point (20 atoms, 192 k-points, spin-polarised): 51 s on 16 vCPUs (AMD EPYC).", "Together these used 24 vCPU-minutes."]}}